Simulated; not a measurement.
{"formula": "ZrRu3C", "space_group": "Pm-3m", "property": "Seebeck coefficient against doping and temperature", "of": {"carriers": "electrons"}, "method": {"name": "Boltzmann equation at a constant relaxation time, on HSE06's bands with spin–orbit coupling, as our own script fitted them to its levels and r²SCAN's", "program": "The DFT code and BoltzTraP2 26.3.1", "known_error": "In our tests on five undoped semimetals at 300 K, it had the wrong sign in two, and missed the measured coefficients by 8 to 79 μV/K, while it gave another, Fe₂VAl, a false gap of about 1 eV. In later tests with the DFT code on ScAs and WSi₂, whose bands overlap by over 1 eV, it had the right signs, and missed their small coefficients by up to 7 μV/K. Our only test on a doped crystal whose bands overlap by over 0.1 eV in r²SCAN was Cu₃SbSe₄, which is really a semiconductor, and there it missed measured coefficients by up to 370 μV/K."}, "notes": ["Each mass is that of one parabolic band with as many electrons and the same conductivity or Seebeck coefficient. Those are of the electrons alone, and count the undoped crystal's own among them.", "While one sign of carrier conducts, the coefficient depends on how the relaxation time changes with energy, and not on its length. The second set of values has scattering in proportion to the density of states, which in doped crystals missed measurements by more, nearly always falling short, and sometimes had the wrong sign. Among undoped semimetals it had the measured sign in CoSi, NbP, NbAs, TaAs and ScAs, but on r²SCAN's bands not in Fe₂VAl.", "Doping only moves the Fermi level in the static crystal's bands, which is crude at 10²¹ per cm³. Phonon drag and polarons are left out, and whether the crystal can be so doped or so heated isn't calculated."], "caution": "Some of these results are doubtful; see the notes after them.", "values": {"net_doping_per_cm3": [1e+18, 1e+19, 1e+20, 1e+21], "seebeck_coefficient_microvolt_per_K": {"300 K": [0, 0, 0, -1], "600 K": [0, 0, 0, -1], "900 K": [1, 1, 1, -1]}, "seebeck_coefficient_with_scattering_by_density_of_states_microvolt_per_K": {"300 K": [2, 2, 2, 2], "600 K": [4, 4, 4, 4], "900 K": [5, 5, 5, 6]}, "conductivity_over_relaxation_time_1e18_per_ohm_m_s": {"300 K": [330, 330, 330, 330], "600 K": [330, 330, 330, 330], "900 K": [340, 340, 340, 340]}, "undoped_seebeck_coefficient_microvolt_per_K": {"300 K": 0, "600 K": 0, "900 K": 1}, "undoped_seebeck_coefficient_with_scattering_by_density_of_states_microvolt_per_K": {"300 K": 2, "600 K": 4, "900 K": 5}, "undoped_conductivity_over_relaxation_time_1e18_per_ohm_m_s": {"300 K": 330, "600 K": 330, "900 K": 340}, "undoped_carriers_of_each_sign_per_cm3": {"300 K": 3.4e+21, "600 K": 3.5e+21, "900 K": 3.5e+21}, "fermi_level_above_the_conduction_band_bottom_eV": {"300 K": [0.86, 0.86, 0.87, 0.93], "600 K": [0.86, 0.86, 0.87, 0.93], "900 K": [0.86, 0.86, 0.86, 0.93]}, "conductivity_mass_in_electron_masses": {"300 K": [0.57, 0.57, 0.57, 0.6], "600 K": [0.57, 0.57, 0.58, 0.6], "900 K": [0.58, 0.58, 0.59, 0.61]}, "seebeck_mass_in_electron_masses": {"300 K": [0.85, 0.85, 0.85, 0.89], "600 K": [0.86, 0.86, 0.86, 0.89], "900 K": [0.87, 0.87, 0.87, 0.89]}, "highest_power_factor_over_relaxation_time_1e10_W_per_m_K2_s": {"300 K": 0.0088, "600 K": 0.018, "900 K": 0.013}, "doping_at_that_power_factor_per_cm3": {"300 K": 1e+21, "600 K": 1e+21, "900 K": 1e+21}, "seebeck_coefficient_at_that_power_factor_microvolt_per_K": {"300 K": -1, "600 K": -1, "900 K": -1}, "overlap_of_these_bands_eV": 1.88}, "structure": {"cell": {"a": 4.072}, "sites": [["Zr", "1a", 0, 0, 0], ["Ru", "3c", 0, 0.5, 0.5], ["C", "1b", 0.5, 0.5, 0.5]], "relaxed_in": "r²SCAN", "starting_structure": "a calculated one from the Materials Project"}, "ground_state": {"method": "r²SCAN", "program": "dft", "energy_above_hull_meV_per_atom": 30, "magnetic_order": "none"}, "notes_on_the_results": {"notes": ["The bands are r²SCAN's, corrected by a fit to HSE06's own levels at 58 k-points. Near the edges the fit misses a point that is left out of it by about 9 meV, on average.", "The bands have an overlap of 1.88 eV, against an overlap of 1.77 eV in r²SCAN with spin–orbit coupling. A narrow gap or an overlap can change much with the method, and these results with it.", "Within 0.3 eV of their bottom, the conduction bands have minima at M (3 valleys). Valleys with a barrier of under 15 meV between them count as one.", "BoltzTraP2 interpolated the bands from 560 k-points that symmetry leaves distinct, and misses further points in and around the overlap by about 2 meV.", "If the real crystal has a gap, even HSE06 may leave it too narrow or closed, since the structure was relaxed without one, which can move the bonds that set it.", "The undoped crystal's own electrons and holes change the coefficient by 10 μV/K or more up to 10²¹ per cm³ at 300 K, up to 10²¹ at 600 K and up to 10²¹ at 900 K, and the second set's often at heavier doping and lower temperature too. Those values, of which some even have their sign reversed, hang on the overlap, and on giving electrons and holes the same relaxation time.", "The undoped values hang on the overlap, and the coefficient above all on the assumption that electrons and holes have the same relaxation time.", "The highest power factor is sought among the dopings of 10¹⁷ to 10²¹ per cm³ that give the coefficient the carriers' own sign, and leave the Fermi level within 0.5 eV of the overlap. At 300, 600 and 900 K it is still rising at one of those limits. At 300, 600 and 900 K its coefficient is under 100 μV/K in size, so the carriers' own conduction of heat would leave a poor thermoelectric."]}, "run_times": {"this_property": ["r²SCAN+SOC single point with band energies, 5 runs (5 atoms, 686 k-points): from 18 s (bands at 12 k-points) to 40 s (bands at 10 k-points) on 4 vCPUs, summing to 2.2 min.", "r²SCAN+SOC single point with band energies, 5 runs (5 atoms, 686 k-points): from 10 s (bands at 120 k-points) to 13 s (bands at 119 k-points) on 16 vCPUs (AMD EPYC), summing to 56 s.", "Gaussian-process model of a hybrid's correction to the bands, 4 runs: 1 to 2 s each on 4 vCPUs (AMD EPYC), summing to 5 s.", "HSE06+SOC single point with band energies, 3 runs (5 atoms, 5×5×5 k-mesh, light settings): from 4.1 min (bands at 15 k-points) to 5.5 min (bands at 18 k-points) on 16 vCPUs (AMD EPYC), summing to 14 min.", "BoltzTraP2, band interpolation and Boltzmann transport (5 atoms, 10 bands, 560 irreducible k-points): 42 s on 4 vCPUs (AMD EPYC).", "BoltzTraP2, band interpolation and search for valleys (5 atoms, 10 bands, 560 irreducible k-points): 34 s on 4 vCPUs (AMD EPYC).", "Together these used 4.2 vCPU-hours."]}}